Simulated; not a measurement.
{"formula": "La5RuPb3", "space_group": "P6_3/mcm", "property": "relaxed structure and formation energy", "method": {"name": "r²SCAN", "program": "our DFT code", "known_error": "On alloys and other crystals with few anions or none in our tests, it missed measured formation enthalpies by 0.05 eV per atom and volumes by 1.5% on average. Its competing phases and elements may have used one too. Put on one zero, their energies agreed within 0.13 meV per atom in nine of ten, but about one magnetic run in fifty ended in another state."}, "notes": ["A learned potential took the relaxation's first steps, and DFT finished it. No distortion of lower symmetry was looked for, except any that an order of spins or orbitals brings, so the crystal may be unstable against one.", "The hull is built from a list of measured and predicted phases of these elements, in the same method. Most of those were relaxed by a learned potential and then loosely by DFT, which in a few left the potential's cell as it was.", "In our tests the cohesive energies of 22 transition metals missed by 0.4 eV per atom on average, and a compound carries its elements' errors in proportion.", "Without spin–orbit coupling, which lowers free atoms of Tl, Pb, Bi and Po, the cohesive energy is too high.", "The states at the Fermi level are averaged over about 0.1 eV.", "A label such as La1 counts that element's sites, in the structure's order.", "The formation energy is relative to double hcp La, hcp Ru and fcc Pb.", "Our list of phases has no other structure of this formula, so none was compared."], "structure": {"cell": {"a": 9.715, "c": 7.17}, "sites": [["La", "4d", "1/3", "2/3", 0], ["La", "6g", 0.2296, 0, 0.25], ["Ru", "2b", 0, 0, 0], ["Pb", "6g", 0.5894, 0, 0.25]], "relaxed_in": "r²SCAN", "before_relaxation": {"source": "a calculated one from the Materials Project", "space_group": "P6_3/mcm", "cell": {"a": 9.846, "c": 6.975}, "sites": [["La", "4d", "1/3", "2/3", 0], ["La", "6g", 0.2329, 0, 0.25], ["Ru", "2b", 0, 0, 0], ["Pb", "6g", 0.5946, 0, 0.25]]}}, "values": {"formation_energy_eV_per_atom": -0.674, "energy_above_hull_meV_per_atom": 52, "cohesive_energy_eV_per_atom": 4.5, "band_gap_eV": 0.0, "states_at_fermi_level_per_eV_per_atom": 0.79, "unenhanced_sommerfeld_coefficient_mJ_per_K2_per_mol_of_atoms": 1.87, "density_g_per_cm3": 8.03, "volume_Å3_per_atom": 32.56, "magnetic_order": "none", "formation_energy_with_spin_orbit_eV_per_atom": -0.7, "band_gap_with_spin_orbit_eV": 0.0, "states_at_fermi_level_with_spin_orbit_per_eV_per_atom": 0.77, "dimensions_of_bonding": 3, "is_polar": false, "nearest_neighbours_Å": {"La–Ru": 2.86, "La–Pb": 3.44}, "neighbours": {"La1": "6 Pb at 3.44 Å and 2 La at 3.58 Å", "La2": "2 Ru at 2.86 Å (78° apart), 5 Pb (2 at 3.46, 1 at 3.50 and 2 at 3.99 Å) and 2 La at 3.86 Å", "Ru": "6 La at 2.86 Å [octahedron, angles 85 to 95°]", "Pb": "9 La (7 at 3.44 to 3.50 and 2 at 3.99 Å) and 2 Pb at 3.98 Å"}, "shortest_distances_of_other_pairs_Å": {"Ru–Ru": 3.58}, "lowest_mixture_of_other_formulas": [{"formula": "La4Pb3", "space_group": "I-43d", "share_of_atoms": 0.622, "formation_energy_eV_per_atom": -0.848, "structure_is_from": "the Materials Project"}, {"formula": "La3RuPb", "space_group": "Pnma", "share_of_atoms": 0.333, "formation_energy_eV_per_atom": -0.596, "structure_is_by_analogy": true}, {"formula": "Ru", "share_of_atoms": 0.044}], "energy_above_that_mixture_meV_per_atom": 52}, "notes_on_the_results": {"notes": ["The values with spin–orbit coupling rest on a further run, with no atom moved. All the others leave it out. In our tests on six compounds, our DFT code and VASP differed by 0.01 eV per atom on average in the coupling's effect on the formation energy. The coupling's change in the states at the Fermi level is only rough, above all near a band's edge, since its tetrahedra aren't corrected for the bands' curvature.", "The relaxed crystal is itself among the listed phases, one from the Materials Project, and the Materials Project or the COD lists a sample in its space group.", "No lower state came from starting with parallel spins. The first, coarse run had moments, which died in the relaxation."]}, "run_times": {"relaxation_and_ground_state": ["Our DFT code, r²SCAN single point, 3 runs (18 atoms): from 21 s (80 k-points, light settings) to 51 s (36 k-points, spin-polarised) on 4 vCPUs (AMD EPYC), summing to 2.0 min.", "Our DFT code, r²SCAN single point, 2 runs (18 atoms, 80 k-points, spin-polarised, light settings): 15 to 16 s each on 16 vCPUs (AMD EPYC).", "Our DFT code, r²SCAN relaxation, 2 runs (18 atoms, 96 k-points, spin-polarised, 10 steps): 96 s to 1.9 min each on 16 vCPUs (AMD EPYC).", "Our DFT code, r²SCAN single point with band energies (18 atoms, 96 k-points, bands at 64 k-points): 21 s on 16 vCPUs (AMD EPYC).", "Our DFT code, r²SCAN single point with density of states (18 atoms, 36 k-points, 288-point k-mesh for the density of states): 19 s on 16 vCPUs (AMD EPYC).", "Our DFT code, r²SCAN+SOC single point with density of states (18 atoms, 36 k-points, 288-point k-mesh for the density of states): 64 s on 16 vCPUs (AMD EPYC).", "Together these used 1.7 vCPU-hours."]}}